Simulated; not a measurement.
{"formula": "Nb5WMn4", "space_group": "P4/mmm", "property": "plasma frequency and Fermi velocity", "method": {"name": "r²SCAN", "program": "The DFT code and BoltzTraP2 26.3.1", "known_error": "In our tests on 28 metals, its plasma frequencies missed the measured ones by 13% in the median and were mostly too high, most of all in the magnets Fe and FeSn, at 1.7 and 2.6 times the measured."}, "notes": ["BoltzTraP2 interpolated the bands from 6045 irreducible k-points. The sums over the Fermi surface are at 300 K, without spin–orbit coupling. The plasma frequency is Drude's, unscreened. All electrons are taken to have one mean free path λ, which isn't calculated. Correlations that make electrons heavier are left out."], "values": {"plasma_frequency_eV": 4.82, "rms_fermi_velocity_1e5_m_per_s": 4.66, "resistivity_times_mean_free_path_1e-16_ohm_m2": 12.1, "lowest_plasma_frequency_eV": 4.28, "highest_plasma_frequency_eV": 5.06, "resistivity_times_mean_free_path_along_best_axis_1e-16_ohm_m2": 10.6, "resistivity_times_mean_free_path_along_worst_axis_1e-16_ohm_m2": 16.6}, "structure": {"cell": {"a": 3.089, "c": 15.509}, "sites": [["Nb", "1a", 0, 0, 0], ["Nb", "2g", 0, 0, 0.1958], ["Nb", "2g", 0, 0, 0.3923], ["W", "1d", 0.5, 0.5, 0.5], ["Mn", "2h", 0.5, 0.5, 0.0978], ["Mn", "2h", 0.5, 0.5, 0.2932]], "relaxed_in": "r²SCAN", "starting_structure": "a calculated one from the Alexandria database"}, "ground_state": {"method": "r²SCAN", "program": "dft", "energy_above_hull_meV_per_atom": 92, "magnetic_order": "none"}, "notes_on_the_results": {"notes": ["The plasma frequency is 5.06 eV in the ab plane and 4.28 along c, with a root mean square of 4.82. On their own k-mesh, these sums have 0.60 states per eV and atom at the Fermi level.", "The resistivity times λ is 10.6 × 10⁻¹⁶ Ω m² in the ab plane and 16.6 along c, with a harmonic mean of 12.1."]}, "run_times": {"this_property": ["r²SCAN single point with band energies (10 atoms, 324 k-points, bands at 63 k-points): 15 s on 4 vCPUs (AMD EPYC).", "r²SCAN single point with band energies, 15 runs (10 atoms, 324 k-points): from 9 s (bands at 144 k-points) to 33 s (bands at 1,120 k-points) on 16 vCPUs (AMD EPYC), summing to 5.2 min.", "BoltzTraP2, band interpolation and Boltzmann transport, 5 runs (10 atoms, 8 bands): from 8 s (63 irreducible k-points) to 51 s (2,240 irreducible k-points) on 4 vCPUs (AMD EPYC), summing to 89 s.", "BoltzTraP2, band interpolation and Boltzmann transport (10 atoms, 8 bands, 6,045 irreducible k-points): 2.7 min on 32 vCPUs (Intel Xeon).", "Together these used 3.0 vCPU-hours."]}}